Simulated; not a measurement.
{"formula": "Na3MnCr2S6", "space_group": "C2/m", "property": "effective masses", "method": {"name": "r²SCAN without spin–orbit coupling or phonons, as the bare bands' conductivity masses, averaged over each edge's carriers at 300 K", "program": "The DFT code and BoltzTraP2 26.3.1", "known_error": "Our tests don't cover masses that fail their checks, or that are from a gap under 0.1 eV."}, "notes": ["Carrier masses, by BoltzTraP2 on the DFT code's bands in r²SCAN without spin–orbit coupling, whose gap is 0.08 eV. They are averaged over the carriers in all of a band edge's valleys at 300 K, with one relaxation time. Below, k is in the reciprocal axes of the conventional cell. The figures in these notes are only a guide, and aren't given as values.", "The remaining notes are on the crystal's structure and ground state.", "r²SCAN can choose the wrong magnetic order, or give one to a crystal that really has none."], "caution": "Some of these results are doubtful; see the notes after them.", "values": {"electron_mass_mₑ": null, "hole_mass_mₑ": null}, "structure": {"cell": {"a": 6.291, "b": 10.663, "c": 6.827, "beta": 108.58}, "sites": [["Na", "2a", 0, 0, 0], ["Na", "4g", 0, 0.3352, 0], ["Mn", "2d", 0, 0.5, 0.5], ["Cr", "4h", 0, 0.1651, 0.5], ["S", "4i", 0.2215, 0, 0.7127], ["S", "8j", 0.2337, 0.334, 0.6965]], "relaxed_in": "r²SCAN", "starting_structure": "a calculated one from the Alexandria database"}, "ground_state": {"method": "r²SCAN", "program": "dft", "energy_above_hull_meV_per_atom": 18, "magnetic_order": "ferromagnetic", "kind_of_order_is_decided_in_this_method": false}, "notes_on_the_results": {"notes": ["Electrons, whose edge lies at a point near k = (0.3, 0.69, 0.23): 1.01 mₑ at 2° from [101], 2.55 at 3° from [10−1] and 4.23 along b, with a harmonic mean of 1.85. Their density-of-states mass, that of one band with both spins which would hold as many carriers as all their valleys do, is 2.61 mₑ. At the edge's own wavevector, the next band of its spin lies 1.32 eV higher. Among the states within 0.1 eV of the edge, that vertical distance falls to about 1.11 eV. The other spin's edge lies about 1.09 eV higher.", "Holes, whose edge lies at a point near k = (0.34, 1, −0.05): 0.70 mₑ at 15° from [10−1], 2.52 at 10° from [101] and 2.62 along b, with a harmonic mean of 1.35. Their density-of-states mass, that of one band with both spins which would hold as many carriers as all their valleys do, is 1.54 mₑ. At the edge's own wavevector, the next band of its spin lies 1.20 eV lower. Among the states within 0.1 eV of the edge, that vertical distance falls to about 0.83 eV. The other spin's edge lies about 0.78 eV lower.", "With a gap under 0.1 eV the masses are unsure, since a slight error in the levels could close it, or change a light mass greatly.", "The remaining notes are on the crystal's structure and ground state.", "The magnetic order is undecided, since the lowest states are too close to rank with confidence.", "The gap depends on the order: in r²SCAN and on the same k-points, another state, with opposed spins and no net moment, has a gap that is 0.23 eV wider.", "Calculated moments can open a gap as narrow as this crystal's in one that is really a metal, as r²SCAN's do in TaSe₂, though a real gap may also be wider."]}, "run_times": {"this_property": ["r²SCAN single point with band energies, 6 runs (12 atoms, 288 k-points, spin-polarised): from 12 s (bands at 2 k-points) to 44 s (bands at 320 k-points) on 16 vCPUs, summing to 3.1 min.", "BoltzTraP2, band interpolation and Boltzmann transport (12 atoms, 2 bands, 582 irreducible k-points): 4 s on 4 vCPUs (AMD EPYC).", "Together these used 50 vCPU-minutes."]}}